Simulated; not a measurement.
{"formula": "In2Te", "space_group": "Cmcm", "property": "pair of antisites", "of": {"defect": "In and Te on each other's sites", "charge": 0}, "method": {"name": "r²SCAN+rVV10 supercell, relaxed in a fixed cell", "program": "dft", "known_error": "It wasn't checked against measurement; in our tests larger cells changed it by up to 0.52 eV, and may change it by more where the two atoms aren't neighbours or leave their sites."}, "notes": ["Two nearby atoms of unlike elements, from among In and Te, were exchanged in a supercell of 48 atoms that repeats every 10.7 Å, and all atoms were relaxed in the fixed cell.", "An element's sites are numbered in the order in which the structure lists them.", "The values leave out spin–orbit coupling."], "caution": "The crystal's structure or ground state is in some doubt; see the notes after the results.", "values": {"energy_to_exchange_two_nearby_atoms_eV": 0.42}, "structure": {"cell": {"a": 4.346, "b": 13.097, "c": 6.294}, "sites": [["In", "4c", 0, 0.0102, 0.25], ["In", "4c", 0, 0.3408, 0.25], ["Te", "4c", 0, 0.674, 0.25]], "relaxed_in": "r²SCAN+rVV10", "starting_structure": "a calculated one from the Alexandria database"}, "ground_state": {"method": "r²SCAN+rVV10", "program": "dft", "energy_above_hull_meV_per_atom": 41, "magnetic_order": "none"}, "notes_on_the_results": {"notes": ["The cheapest pair is In1–Te (3.05 Å), whose exchange takes 0.42 eV.", "The mean distance to the atoms that were nearest to each site goes from 3.11 to 3.15 Å with Te on In1's site (5 In and 1 Te, which end at 2.95 to 3.55 Å) and from 3.10 to 3.10 Å with In on Te's site (1 Te and 5 In, which end at 2.95 to 3.19 Å). Those atoms are each site's nearest before the swap, and needn't be so afterwards.", "A learned potential (PET-OMat) finds the crystal itself ready to distort, which may be its own error, so DFT started from the undistorted crystal. Other minima weren't looked for, and one may be lower. Also relaxed: In2–Te (3.15 Å), 0.55 eV higher; In2–Te (3.08 Å), 0.92 eV higher. That comparison is only on the relaxation's coarser k-points.", "The remaining notes are on the crystal's structure and ground state.", "Another structure of this formula, one from Alexandria in space group P-3m1, lies 17 meV per atom below the crystal."]}, "run_times": {"this_property": ["The learned potential PET-OMat, relaxations of a supercell with an antisite pair (48 atoms, 3 defect positions): 39 s on 16 vCPUs (Intel Xeon).", "r²SCAN+rVV10 relaxation in a fixed cell, 4 runs (48 atoms, 16 k-points): from 37 s (7 steps) to 1.9 min (10 steps) on 16 vCPUs (AMD EPYC), summing to 4.0 min.", "r²SCAN+rVV10 single point, 3 runs: from 28 s (6 atoms, 1,024 k-points) to 3.4 min (48 atoms, 128 k-points) on 16 vCPUs (AMD EPYC), summing to 5.5 min.", "r²SCAN+rVV10 single point (6 atoms, 128 k-points): 24 s on 4 vCPUs (Intel Xeon).", "Together these used 2.7 vCPU-hours.", "Its runs, timed or not, include those on the perfect crystal."]}}